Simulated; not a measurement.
{"formula": "Sr2RuO4", "space_group": "I4/mmm", "property": "the elastic constants, and the bulk, shear and Young's moduli", "method": {"name": "small strains, starting from the crystal as relaxed in LAK", "program": "VASP 6.6.1", "run_in": "LAK", "as_run": ["VASP strained the relaxed crystal, in LAK."], "in_general": "The cell is strained slightly along each independent direction, its atoms are relaxed, and the elastic constants are read from the stresses, in the ground state's own method and magnetic order. The moduli are Hill's means for a dense polycrystal at 0 K. They say how a perfect crystal gives at first, and nothing of when it yields or breaks. Our DFT code, VASP or ABINIT gives the forces and stresses, and our own scripts fit the constants to them. Outside our DFT code they also relax the atoms, and they correct VASP's stress for its cutoff.", "caveats": ["The ground state's runs didn't search the filling of the open d or f shell, so a state of lower energy, perhaps with a gap, may have been missed."]}, "notes": ["VASP strained the relaxed crystal, in LAK."], "structure": {"cell": {"a": 3.932, "c": 12.829}, "sites": [["Sr", "4e", 0, 0, 0.3537], ["Ru", "2a", 0, 0, 0], ["O", "4c", 0, 0.5, 0], ["O", "4e", 0, 0, 0.1618]], "relaxed_in": "LAK", "starting_structure": "a measured one from the Crystallography Open Database"}, "values": {"bulk_modulus_in_GPa": 142, "shear_modulus_in_GPa": 75, "Young's_modulus_in_GPa": 191}, "notes_on_the_results": {"notes": ["Elastic constants in GPa (atoms relaxed under strains of about 2%, x along a and y in the plane of a and b): C₁₁ = 286, C₁₂ = 64.8, C₁₃ = 83.0, C₃₃ = 243, C₄₄ = 66.5, C₆₆ = 57.1.", "A polycrystal, by Hill's mean: bulk modulus 142 GPa, shear modulus 75.0 GPa, Young's modulus 191 GPa, Poisson's ratio 0.28."]}, "run_times": {"this_calculation": ["The learned potential PET-OMat, finite-difference Hessian to precondition DFT's relaxation, 5 runs (7 atoms): 9 to 10 s each on 4 vCPUs (AMD EPYC), summing to 46 s.", "VASP, LAK relaxation in a fixed cell for the elastic constants, 5 runs (7 atoms, 17×17×17 k-mesh, spin-polarised): from 12 min to 73 min (both of those: 3 steps) on 32 vCPUs (Intel Xeon), summing to 3.7 h.", "Together these used 120 vCPU-hours."]}}